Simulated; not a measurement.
{"formula": "HfGe2", "space_group": "Cmcm", "property": "core-level shift in X-ray photoemission", "of": {"line": "Ge 3d", "reference": "germanium, in space group 227"}, "method": {"name": "r²SCAN without spin–orbit coupling, with a core electron lifted to the Fermi level on one atom in a supercell of 54 atoms, and the valence electrons relaxed (ΔSCF). Our own script subtracts the reference crystal's result", "program": "VASP 6.6.1, with our DFT code and pydefect 0.10.1 for a charged supercell's images", "known_error": "In our tests on 43 lines of metals it missed the measured shifts by 0.3 eV on average, and Pd's and Pt's in intermetallics were about 0.6 too high."}, "notes": ["The reference is counted from its valence band's top, so the shift is higher than it would be from its Fermi level, by up to its gap. The reference's hole is corrected for its periodic images, and that is subtracted with it.", "The sites of Ge are numbered as the structure lists them, and a value without a site is the mean over its atoms.", "A positive shift is a higher binding energy than the reference's. The initial-state part is from the level's depth in the ground state, and the screening part is positive where the hole is screened less well than in the reference. Satellites, vibrations and surfaces are left out.", "The level's depth is from the crystal's own cell, and the screening part from two runs of the supercell with the same settings, with the hole and without. There the hole's atom is a species of its own, and the others may have softer PAW files.", "The reference was calculated at its measured structure."], "structure": {"cell": {"a": 3.788, "b": 15.047, "c": 3.746}, "sites": [["Hf", "4c", 0, 0.1065, 0.25], ["Ge", "4c", 0, 0.4409, 0.25], ["Ge", "4c", 0, 0.7498, 0.25]], "relaxed_in": "r²SCAN", "starting_structure": "a measured one from the Crystallography Open Database"}, "values": {"binding_energy_from_the_fermi_level_eV": 29.14, "binding_energy_shift_eV": -0.22, "initial_state_part_eV": 0.1, "screening_part_eV": -0.32, "binding_energy_from_the_fermi_level_by_site_eV": {"Ge1": 29.22, "Ge2": 29.06}, "binding_energy_shift_by_site_eV": {"Ge1": -0.14, "Ge2": -0.3}, "initial_state_part_by_site_eV": {"Ge1": 0.12, "Ge2": 0.07}, "screening_part_by_site_eV": {"Ge1": -0.26, "Ge2": -0.38}, "counted_from": "the Fermi level", "reference_counted_from": "the valence band's top"}, "ground_state": {"method": "r²SCAN", "program": "our DFT code", "energy_above_hull_meV_per_atom": 0, "magnetic_order": "none"}, "run_times": {"this_property": ["Our DFT code, r²SCAN DFPT permittivity and Born charges with their ground state (2 atoms, 9×9×9 k-mesh, 12×12×12 non-uniform k-mesh for the field's response in a reduced basis): 34 s on 4 vCPUs (Intel Xeon).", "pydefect, image-charge correction: 2 s on 4 vCPUs (AMD EPYC).", "Its runs, timed or not, include those on its reference."]}}